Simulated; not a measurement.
{"formula": "KBC9N3F5", "space_group": "P2_1/c", "property": "band gap under pressure", "method": {"name": "r²SCAN, from cells of slightly less and more volume with the shape and atoms relaxed, at 0 K", "program": "dft", "known_error": "In our tests of r²SCAN on nine mostly stiff crystals without moments, the gap's dE/d ln V was on average 1.0 eV from the measured one and its dE/dP 7 meV per GPa, though a soft crystal's error per GPa can be many times that."}, "notes": ["The remaining notes are on the crystal's structure and ground state.", "The gap in r²SCAN is typically 20 to 30% too narrow, by our tests."], "caution": "Some of these results are doubtful; see the notes after them.", "structure": {"cell": {"a": 11.896, "b": 12.887, "c": 7.586, "beta": 104.49}, "sites": [["K", "4e", 0.0702, 0.1613, 0.0228], ["B", "4e", 0.2012, 0.5491, 0.0796], ["C", "4e", 0.1192, 0.6269, 0.1529], ["C", "4e", 0.1525, 0.543, 0.8649], ["C", "4e", 0.1812, 0.0633, 0.6544], ["C", "4e", 0.3357, 0.5847, 0.1508], ["C", "4e", 0.3833, 0.5947, 0.3371], ["C", "4e", 0.4108, 0.6044, 0.0409], ["C", "4e", 0.4296, 0.1387, 0.2023], ["C", "4e", 0.4733, 0.1302, 0.3887], ["C", "4e", 0.498, 0.622, 0.4123], ["N", "4e", 0.0596, 0.6825, 0.2072], ["N", "4e", 0.11, 0.5349, 0.7112], ["N", "4e", 0.1635, 0.1446, 0.7053], ["F", "4e", 0.3184, 0.1625, 0.1338], ["F", "4e", 0.3171, 0.5754, 0.4528], ["F", "4e", 0.3744, 0.5977, 0.8595], ["F", "4e", 0.4033, 0.1462, 0.4986], ["F", "4e", 0.4605, 0.1305, 0.908]], "relaxed_in": "r²SCAN", "starting_structure": "a measured one from the Crystallography Open Database"}, "values": {"gap_slope_with_pressure_meV_per_GPa": 2.2, "gap_slope_with_log_volume_eV": -0.02, "least_direct_gap_slope_with_log_volume_eV": -0.02, "hydrostatic_bulk_modulus_GPa": 10.4}, "ground_state": {"method": "r²SCAN", "program": "dft", "energy_above_hull_meV_per_atom": 623, "band_gap_eV": 4.36, "magnetic_order": "none"}, "notes_on_the_results": {"notes": ["With 2% less and more volume (steps of 0.02 in ln V), and the shape and atoms relaxed, the pressure changes by +0.23 and −0.19 GPa, which is a bulk modulus of 10.4 GPa. Each 1% of volume changes a by 0.19%, b by 0.46% and c by 0.39%, and the angles too.", "The r²SCAN gap changes by 0 meV when squeezed and by −1 meV when stretched, so dE/d ln V is −0.02 eV and dE/dP is 2.2 meV per GPa.", "The gap stays direct, so the least direct gap has nearly the same slope.", "A slope of under 1 eV in the volume is within the method's error, so even its sign is unsure."]}, "run_times": {"this_property": ["r²SCAN relaxation in a fixed cell, 9 runs (76 atoms, 45 k-points): from 54 s (3 steps) to 3.5 min (8 steps) on 16 vCPUs, summing to 15 min.", "r²SCAN single point with band energies, 3 runs (76 atoms, 12 k-points, bands at 28 k-points): 31 to 75 s each on 16 vCPUs (Intel Xeon), summing to 2.5 min.", "Together these used 4.7 vCPU-hours."]}}